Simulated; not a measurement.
{"formula": "Cu5ZnAl", "space_group": "Cmcm", "property": "electric field gradients and quadrupole couplings", "method": {"name": "r²SCAN", "program": "dft", "known_error": "In our tests on 74 crystals, 83 quadrupole couplings of various elements lay typically 10% from the measured ones, and within 25% four times in five, though small ones can be far off."}, "notes": ["The gradients are for atoms at rest. Vzz is the tensor's principal value of largest size. A coupling is the size of eQVzz/h, for the isotope's tabulated quadrupole moment Q (Stone, IAEA, INDC(NDS)-0833, 2021). A site's number counts its element's sites in the structure's order."], "caution": "Some of these results are doubtful; see the notes after them.", "structure": {"cell": {"a": 7.238, "b": 5.077, "c": 9.74}, "sites": [["Cu", "4c", 0, 0.0971, 0.25], ["Cu", "16h", 0.2189, 0.356, 0.1153], ["Zn", "4c", 0, 0.6301, 0.25], ["Al", "4a", 0, 0, 0]], "relaxed_in": "r²SCAN", "starting_structure": "a calculated one from the Alexandria database"}, "values": {"sites": {"Cu1": {"Vzz_1e21_V_per_m2": 0.76, "asymmetry": 0.1, "Vzz_axis": "along c (towards a neighbouring Al)", "isotope": "63Cu", "quadrupole_coupling_size_MHz": 4.05, "highest_NQR_line_MHz": 2.03}, "Cu2": {"Vzz_1e21_V_per_m2": 2.91, "asymmetry": 0.28, "Vzz_axis": "at 56° to its shortest bond (to Al)", "isotope": "63Cu", "quadrupole_coupling_size_MHz": 15.5, "highest_NQR_line_MHz": 7.85}, "Zn": {"Vzz_1e21_V_per_m2": -4.99, "asymmetry": 0.87, "isotope": "67Zn", "quadrupole_coupling_size_MHz": 14.7, "highest_NQR_line_MHz": 3.98}, "Al": {"Vzz_1e21_V_per_m2": 3.31, "asymmetry": 0.26, "isotope": "27Al", "quadrupole_coupling_size_MHz": 11.7, "highest_NQR_line_MHz": 3.48}}}, "ground_state": {"method": "r²SCAN", "program": "dft", "energy_above_hull_meV_per_atom": 96, "magnetic_order": "none"}, "notes_on_the_results": {"notes": ["At Cu1, a coarser mesh of k-points changes the gradient by 10%.", "By Löwdin's projections, Cu1's d orbitals hold 9.77 electrons, and dxy + dx²−y² − (dxz + dyz)/2 − dz² is +0.03, with z along the axis of Vzz; Cu2's d orbitals hold 9.79 electrons, and dxy + dx²−y² − (dxz + dyz)/2 − dz² is −0.02, with z along the axis of Vzz. These counts move charge from anions to cations, so they compare only between sites with like neighbours, and to about 0.03 electron. A positive imbalance makes Vzz more positive, but uneven p orbitals, which aren't counted, often outweigh it.", "At Zn and Al, a coarser mesh of k-points may change the gradient by up to a quarter, or by 0.04 × 10²¹ V/m² where it is small.", "Where the asymmetry is near 1, Vzz's sign and axis say little."]}, "run_times": {"this_property": ["r²SCAN single point with electric field gradients, 2 runs (14 atoms): 25 s (512 k-points) and 38 s (1,080 k-points) on 16 vCPUs (Intel Xeon).", "r²SCAN single point (14 atoms, 512 k-points): 37 s on 16 vCPUs (Intel Xeon).", "Together these used 27 vCPU-minutes."]}}